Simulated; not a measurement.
{"formula": "ScMoNi6", "space_group": "Pmm2", "property": "optical response and colour of a metal", "method": {"name": "r²SCAN", "program": "dft", "known_error": "In our tests on 21 metals, its reflectance near 633 nm missed the measured one by 4 percentage points in the median, but by 19 to 28 in copper, TiN and AuAl₂, and in an earlier test by 38 in VN."}, "notes": ["The spectrum is that of independent particles, without local fields or spin–orbit coupling. The free electrons' damping isn't calculated, but taken as 0.1 eV. The transitions between bands are smeared by 0.1 eV, and their lifetimes, which would smooth peaks and dips, are left out.", "A reflectance is a flat surface's at normal incidence, and the colour is that of its mirror reflection in daylight. They and ε are means over polarisations. The film is free-standing and has that mean ε, and the sunlight is AM1.5G. The sphere is far smaller than the wavelength, and a value for a range is a mean over photon energy.", "The lowest plasmon is taken as the first energy at which ε₁ rises through zero with an ε₂ under 2, or under 5 if that zero is sharp. The strongest peak of energy loss can lie far higher. Over 8 eV ε₁ often grazes zero, so the plasmon can be many eV wide, and another zero could have counted. Its energy hasn't been tested against measurement."], "values": {"unscreened_plasma_energy_of_free_electrons_eV": 3.08, "least_unscreened_plasma_energy_over_polarisations_eV": 2.94, "polarisation_of_plasmon_and_onset": "along b", "lowest_plasmon_eV": 9.76, "interband_onset_eV": null, "reflectance_percent": {"450 nm": 60, "550 nm": 61, "633 nm": 63, "650 nm": 63}, "permittivity_at_633_nm": {"ε1": -3.3, "ε2": 32}, "interband_ε2": {"0.5 eV": 75, "0.75 eV": 63, "1 eV": 50, "1.25 eV": 45, "1.5 eV": 40, "2 eV": 31, "3 eV": 18, "5 eV": 8.6}, "plasmonic_quality_−ε1/ε2_at_633_nm": 0.11, "colour_CIELAB": {"L*": 82, "a*": 1, "b*": 1, "C*": 1}, "sunlight_absorbed_by_an_opaque_piece_percent": 37, "daylight_through_a_10_nm_film_percent": 15, "width_of_hyperbolic_range_eV": 0.0, "absorption_of_a_small_sphere_in_water_um2_per_um3": {"400 to 700 nm": 11, "700 to 1350 nm": 3.3}, "mean_interband_ε2_from_800_to_2500_nm": 53}, "structure": {"cell": {"a": 4.14, "b": 5.1, "c": 4.532}, "sites": [["Sc", "1a", 0, 0, 0], ["Mo", "1d", 0.5, 0.5, 0.3028], ["Ni", "1b", 0, 0.5, 0.9817], ["Ni", "1c", 0.5, 0, 0.3617], ["Ni", "2g", 0, 0.2577, 0.4922], ["Ni", "2h", 0.5, 0.2642, 0.8088]], "relaxed_in": "r²SCAN", "starting_structure": "a calculated one, made by putting other elements into a structure from the Materials Project or the Crystallography Open Database and relaxing it with the learned potential PET-OMat"}, "ground_state": {"method": "r²SCAN", "program": "dft", "energy_above_hull_meV_per_atom": 24, "magnetic_order": "none"}, "notes_on_the_results": {"notes": ["The free electrons' plasma energy is 3.08 eV (3.0 along a, 3.3 along b and 2.9 along c). The plasmon is given for light polarised along b, where the crystal conducts best. That polarisation's ε₁ first rises through zero at 0.49 eV, but with an ε₂ of 75 that is too damped to count as a plasmon. The lowest zero that is sharp, or has little loss, is the plasmon at 9.76 eV.", "For light polarised along b, the ε₂ of the transitions between bands is already over 1 at 0.3 eV, the lowest energy that is looked at, so no onset is given. A clear window, in which it stays under 1 just above the plasmon, is looked for only where the plasmon lies under 5 eV.", "At 633 nm, depending on the polarisation, it reflects 60% along a, 64% along b and 64% along c, a contrast of 4 points.", "The absorption of a small sphere of it in water has no strong, clear peak between 0.5 and 5 eV, but rises to 61 μm² per μm³ by 5 eV. The sphere's plasmon needs ε₁ near −3.5 and a small ε₂.", "From 0.32 eV to 1.03 eV, ε₁ is negative for one polarisation and positive for another, and that is the widest of several such stretches. But to count as hyperbolic it has to be larger in size than ε₂ in both, and no such range is 0.05 eV wide. Within that stretch it comes nearest at 0.39 eV, where ε is −12 + 137i along a, −26 + 88i along b and 21 + 71i along c."]}, "run_times": {"this_property": ["r²SCAN single point with independent-particle optics (8 atoms, 588 k-points, 294-point k-mesh for the optics, 140 bands, k·p interpolation between the k-points): 3.0 min on 4 vCPUs (AMD EPYC)."]}}